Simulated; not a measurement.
{"molecule": "BMe2(OH)", "what": "How hydroxydimethylborane ionises, takes up an electron and breaks into ions, in the gas", "formula": "C2H7BO", "ligands": {"Me": "methyl", "OH": "hydroxo"}, "about": "Each species is calculated as one molecule in vacuum, in its lowest form found. Molecules are chosen to fill series, and some have never been made.", "series": ["The ions of MMe2(OH), in the gas", "The ions of B(OH)X2, in the gas", "The ions of BMe2X, in the gas", "The ions of BMeₙ(OH), in the gas", "The ions of BMe₃₋ₙ(OH)ₙ, in the gas", "Ions by the loss of Me from MMe2(OH), in the gas", "Ions by the loss of X from B(OH)X2, in the gas", "Ions by the loss of Me from BMe2X, in the gas", "Ions by the loss of Me from BMe₃₋ₙ(OH)ₙ, in the gas", "Ions by the loss of OH from MMe2(OH), in the gas", "Ions by the loss of OH from B(OH)X2, in the gas", "Ions by the loss of X from BMe2X, in the gas", "Ions by the loss of OH from BMeₙ(OH), in the gas", "Ions by the loss of OH from BMe₃₋ₙ(OH)ₙ, in the gas"], "method": {"program": "PySCF 2.15.1, with density fitting. Our own code converges most of its orbitals, by direct minimisation, moves the atoms, and does some of its sums in a faster order.", "structures": "Relaxed in ωB97X-D3(BJ) and def2-TZVP (def2-SVP on C and H past 12 atoms), with core potentials beyond Kr, and with diffuse s and p functions for an anion. Differences of its forces gave the harmonic vibrations. Hirshfeld's charges and spins rest on spherical, spin-restricted Hartree–Fock atoms in their ground configurations, with fractional fillings.", "search": "A neutral's shapes, conformers and spins were searched with the learned potential OrbMol-v2, and then with DFT. Each ion was relaxed in its likely spins, first in def2-SVP, from the neutral's structure, from forms that the potential proposed and, with up to 8 atoms, from stretched and bent ones. It's the lowest form that any start reached, even if its bonds changed. Other isomers weren't searched for, and may lie lower.", "energies": "Differences of single points on those structures, with all electrons and scalar relativity (X2C), in x2c-TZVPPall with diffuse s, p and d functions (on H, x2c-TZVPall with a diffuse s). Each electronic state is the lowest found in ωB97X-D3(BJ), and the other methods start from it. Open shells are unrestricted, and so is a singlet where that was found to lower it. The main method is ωB97M-V, whose VV10 term is added after convergence, and B2GP-PLYP is a double hybrid. Each species has the spin that is lowest in ωB97M-V, unless all three other functionals put another lower. PBE0, and r²SCAN more so, tend to spread a hole or an extra electron too widely, which makes such ions too stable. An anion counts only if it holds its electron, in ωB97M-V and at its own structure, since the energy of one that doesn't depends on the basis.", "CCSD(T)": "On BHandHLYP's determinant of the same state, in x2c-QZVPPall with diffuse s to f functions (on H, x2c-TZVPPall with diffuse s and p). The empty orbitals are cut to the natural ones with fillings over about 10⁻⁴, and MP2 adds the rest. The valence is correlated, with the outer core of groups 1 to 12 and the filled d shell of groups 13 and 14. It isn't extrapolated to a complete basis.", "shared_terms": "Every method's value includes the same spin–orbit shift, from two-component X2C with Boettger's screening, in a split-valence basis, with 30% exact and 70% non-collinear Slater exchange, whose spin part is scaled where a transition metal's spin would otherwise change. In tests that scaling itself lowered a state by up to 0.14 eV (2% of an ionisation energy), and which states had it isn't recorded. The shift can also miss much of a degenerate level's lowering, which matters most in small radicals of heavy metals. Adiabatic values and thresholds are for 0 K, with the same unscaled zero-point energies. Vertical ones have none. An affinity is positive where the anion lies below the neutral.", "neutrals_whose_search_was_refined_in_PBE0-D3(BJ)_in_dft": ["BMe2(OH)", "BMe(OH)", "CH3", "BMe2", "OH"]}, "checks_against_measurements": ["On 58 measured vertical ionisation energies of main-group molecules (all closed-shell, and mostly halides, hydrides and organics), ωB97M-V is off by a mean of 0.14 eV (1.3%), which passes the limit of 3% that was set beforehand, as do its trends. It had no case like this one, so this counts as unchecked.", "On 34 measured adiabatic ionisation energies of main-group molecules (mostly small hydrides, halides and alkyls, and none of Ga, In, Sn or Zn), ωB97M-V is off by a mean of 0.16 eV (1.6%), which passes the limit of 3% that was set beforehand, as do its trends. It had no case like this one, so this counts as unchecked.", "On 16 measured thresholds of dissociative ionisation (of halomethanes, three hydrides and three carbonyls), ωB97M-V is off by a mean of 0.25 eV (2.1%), which passes the limit of 3% that was set beforehand, as do its trends. It had no case like this one, so this counts as unchecked.", "Vertical affinities and the other thresholds have no check of their own."], "check_of_the_search": "120 of these molecules, of up to 25 atoms, were drawn at random and calculated again from other starts, with twice the search. Of 63 main-group ones, 59 kept their ionisation energies and adiabatic affinity within 0.05 eV (about 0.5% of an ionisation energy), and in 1 a value changed by over 0.2 eV or only one search found the ion. Of 57 with a transition metal, 54 kept their ionisation energies and adiabatic affinity within 0.05 eV (about 0.5% of an ionisation energy), and in none a value changed by over 0.2 eV or only one search found the ion.", "check_in_a_second_code": "Psi4 1.11 repeated ωB97M-V's single points for 56 small molecules drawn at random, from its own first guess and with no search for the electronic state. Of 99 adiabatic ionisation energies and affinities, 88 agree within 0.02 eV (about 0.2% of an ionisation energy, or 1% of an affinity), and 9 differ by over 0.1 eV. In 8 of those Psi4's total energies are the higher, as they would be if it stopped in a higher state. The median difference is 0.3 meV. ", "ionisation": {"vertical_ionisation_energy": {"eV": {"ωB97M-V": 10.83, "PBE0-D3(BJ)": 10.62, "r²SCAN-D4": 10.42, "B2GP-PLYP-D3(BJ)": 10.85, "CCSD(T)": 11.02}, "agreement": "They agree on its sign, and span 0.60 eV (6% of ωB97M-V's).", "of_which_eV": {"spin–orbit": 0.0}}, "adiabatic_ionisation_energy": {"eV": {"ωB97M-V": 9.89, "PBE0-D3(BJ)": 9.73, "r²SCAN-D4": 9.58, "B2GP-PLYP-D3(BJ)": 9.9, "CCSD(T)": 10.06}, "agreement": "They agree on its sign, and span 0.48 eV (5% of ωB97M-V's).", "of_which_eV": {"zero-point": -0.12, "spin–orbit": 0.0}}, "the_ion's_relaxation_from_the_neutral's_structure_in_ωB97M-V_eV": -0.82, "the_orbital_that_is_emptied_in_ωB97M-V": {"percent_on": {"C 2p": 56, "O 2p": 15, "B 2p": 12, "H 1s": 9}, "rms_radius_Å": 1.7, "without_that_electron_it_is_a": "doublet"}}, "attachment": {"notes": ["At the neutral's structure, BMe2(OH)⁻ isn't bound in these calculations, so no vertical affinity is given.", "No form of BMe2(OH)⁻ was found that holds its electron and lies less than 1 eV above BMe2(OH), in ωB97X-D3(BJ) and without zero-point energy."]}, "breaking": {"a_threshold_is": "The least energy that an electron has to bring, for two parts at rest in their lowest forms. An ion can appear later than that, since no barrier or rate of breaking is calculated, and attachment happens only at the molecule's resonances, which aren't calculated either. A negative threshold means that the step gives out energy. To break a bond into neutrals or an ion pair, an electron usually has to excite the molecule first, which can take several eV more than the energy given. Only the breaks that are listed were calculated, and another, such as one within a ligand or the loss of H2 or HX, may need less.", "breaks": [{"parts": [{"species": "BMe(OH)", "name": "hydroxo(methyl)boron", "spins": {"BMe(OH)": "doublet", "BMe(OH)⁺": "singlet", "BMe(OH)⁻": "singlet"}, "in_ωB97M-V_eV": {"adiabatic ionisation energy": 6.03}}, {"species": "CH3", "name": "methyl radical", "spins": {"CH3": "doublet", "CH3⁺": "singlet", "CH3⁻": "singlet"}, "in_ωB97M-V_eV": {"adiabatic ionisation energy": 9.74, "adiabatic electron affinity": 0.05}}], "thresholds": [{"bond dissociation energy at 0 K": "BMe2(OH) → BMe(OH) + CH3", "eV": {"ωB97M-V": 4.47, "PBE0-D3(BJ)": 4.28, "r²SCAN-D4": 4.07, "B2GP-PLYP-D3(BJ)": 4.31, "CCSD(T)": 4.38}, "agreement": "They agree on its sign, and span 0.40 eV (9% of ωB97M-V's).", "of_which_eV": {"zero-point": -0.26, "spin–orbit": 0.0}}, {"dissociative ionisation": "e⁻ + BMe2(OH) → BMe(OH)⁺ + CH3 + 2 e⁻", "eV": {"ωB97M-V": 10.5, "PBE0-D3(BJ)": 10.54, "r²SCAN-D4": 10.37, "B2GP-PLYP-D3(BJ)": 10.46, "CCSD(T)": 10.6}, "agreement": "They agree on its sign, and span 0.23 eV (2% of ωB97M-V's).", "of_which_eV": {"zero-point": -0.29, "spin–orbit": 0.0}, "dissociation_energy_of_BMe2(OH)⁺_into_these_in_ωB97M-V_eV": 0.61}, {"dissociative ionisation": "e⁻ + BMe2(OH) → BMe(OH) + CH3⁺ + 2 e⁻", "eV": {"ωB97M-V": 14.21, "PBE0-D3(BJ)": 14.28, "r²SCAN-D4": 14.22, "B2GP-PLYP-D3(BJ)": 14.09, "CCSD(T)": 14.19}, "agreement": "They agree on its sign, and span 0.19 eV (1% of ωB97M-V's).", "of_which_eV": {"zero-point": -0.22, "spin–orbit": 0.0}, "dissociation_energy_of_BMe2(OH)⁺_into_these_in_ωB97M-V_eV": 4.32}, {"dissociative attachment": "e⁻ + BMe2(OH) → BMe(OH)⁻ + CH3", "eV": {"ωB97M-V": 4.28, "PBE0-D3(BJ)": 4.29, "r²SCAN-D4": 4.12, "B2GP-PLYP-D3(BJ)": 4.25, "CCSD(T)": 4.14}, "agreement": "They agree on its sign, and span 0.17 eV (4% of ωB97M-V's).", "of_which_eV": {"zero-point": -0.3, "spin–orbit": 0.0}}, {"dissociative attachment": "e⁻ + BMe2(OH) → BMe(OH) + CH3⁻", "eV": {"ωB97M-V": 4.42, "PBE0-D3(BJ)": 4.36, "r²SCAN-D4": 4.2, "B2GP-PLYP-D3(BJ)": 4.36, "CCSD(T)": 4.33}, "agreement": "They agree on its sign, and span 0.22 eV (5% of ωB97M-V's).", "of_which_eV": {"zero-point": -0.29, "spin–orbit": 0.0}}, {"ion pair": "e⁻ + BMe2(OH) → BMe(OH)⁺ + CH3⁻ + e⁻", "eV": {"ωB97M-V": 10.45, "PBE0-D3(BJ)": 10.61, "r²SCAN-D4": 10.5, "B2GP-PLYP-D3(BJ)": 10.5, "CCSD(T)": 10.55}, "agreement": "They agree on its sign, and span 0.16 eV (2% of ωB97M-V's).", "of_which_eV": {"zero-point": -0.32, "spin–orbit": 0.0}}]}, {"parts": [{"species": "BMe2", "name": "dimethylboron", "spins": {"BMe2": "doublet", "BMe2⁺": "singlet", "BMe2⁻": "singlet"}, "in_ωB97M-V_eV": {"adiabatic ionisation energy": 5.87, "adiabatic electron affinity": 0.06}}, {"species": "OH", "name": "hydroxyl radical", "spins": {"OH": "doublet", "OH⁺": "triplet", "OH⁻": "singlet"}, "in_ωB97M-V_eV": {"adiabatic ionisation energy": 12.98, "adiabatic electron affinity": 1.7}}], "thresholds": [{"bond dissociation energy at 0 K": "BMe2(OH) → BMe2 + OH", "eV": {"ωB97M-V": 6.43, "PBE0-D3(BJ)": 6.2, "r²SCAN-D4": 6.11, "B2GP-PLYP-D3(BJ)": 6.33, "CCSD(T)": 6.39}, "agreement": "They agree on its sign, and span 0.32 eV (5% of ωB97M-V's).", "of_which_eV": {"zero-point": -0.27, "spin–orbit": 0.0}}, {"dissociative ionisation": "e⁻ + BMe2(OH) → BMe2⁺ + OH + 2 e⁻", "eV": {"ωB97M-V": 12.29, "PBE0-D3(BJ)": 12.27, "r²SCAN-D4": 12.22, "B2GP-PLYP-D3(BJ)": 12.32, "CCSD(T)": 12.46}, "agreement": "They agree on its sign, and span 0.24 eV (2% of ωB97M-V's).", "of_which_eV": {"zero-point": -0.28, "spin–orbit": 0.0}, "dissociation_energy_of_BMe2(OH)⁺_into_these_in_ωB97M-V_eV": 2.4}, {"dissociative ionisation": "e⁻ + BMe2(OH) → BMe2 + OH⁺ + 2 e⁻", "eV": {"ωB97M-V": 19.4, "PBE0-D3(BJ)": 19.15, "r²SCAN-D4": 19.11, "B2GP-PLYP-D3(BJ)": 19.26, "CCSD(T)": 19.32}, "agreement": "They agree on its sign, and span 0.29 eV (1% of ωB97M-V's).", "of_which_eV": {"zero-point": -0.31, "spin–orbit": 0.0}, "dissociation_energy_of_BMe2(OH)⁺_into_these_in_ωB97M-V_eV": 9.51}, {"dissociative attachment": "e⁻ + BMe2(OH) → BMe2⁻ + OH", "eV": {"ωB97M-V": 6.37, "PBE0-D3(BJ)": 6.31, "r²SCAN-D4": 6.27, "B2GP-PLYP-D3(BJ)": 6.37, "CCSD(T)": 6.23}, "agreement": "They agree on its sign, and span 0.14 eV (2% of ωB97M-V's).", "of_which_eV": {"zero-point": -0.32, "spin–orbit": 0.0}}, {"dissociative attachment": "e⁻ + BMe2(OH) → BMe2 + OH⁻", "eV": {"ωB97M-V": 4.72, "PBE0-D3(BJ)": 4.62, "r²SCAN-D4": 4.5, "B2GP-PLYP-D3(BJ)": 4.59, "CCSD(T)": 4.62}, "agreement": "They agree on its sign, and span 0.22 eV (5% of ωB97M-V's).", "of_which_eV": {"zero-point": -0.27, "spin–orbit": 0.0}}, {"ion pair": "e⁻ + BMe2(OH) → BMe2⁺ + OH⁻ + e⁻", "eV": {"ωB97M-V": 10.59, "PBE0-D3(BJ)": 10.7, "r²SCAN-D4": 10.61, "B2GP-PLYP-D3(BJ)": 10.58, "CCSD(T)": 10.68}, "agreement": "They agree on its sign, and span 0.12 eV (1% of ωB97M-V's).", "of_which_eV": {"zero-point": -0.27, "spin–orbit": 0.0}}]}], "notes": ["In ωB97M-V the lowest dissociative ionisation here is e⁻ + BMe2(OH) → BMe(OH)⁺ + CH3 + 2 e⁻, at 10.50 eV. It's the lowest in the other methods too.", "In ωB97M-V the lowest dissociative attachment here is e⁻ + BMe2(OH) → BMe(OH)⁻ + CH3, at 4.28 eV. It's the lowest in the other methods too."]}, "structures": [{"species": "BMe2(OH)", "spin": "singlet", "in_ωB97X-D3(BJ)": {"parts": [{"part": "B", "count": 1, "Hirshfeld_charge_e": 0.22}, {"part": "Me", "count": 2, "distances_Å": {"B–C": 1.576}, "Hirshfeld_charge_e": -0.07}, {"part": "OH", "count": 1, "distances_Å": {"B–O": 1.37}, "Hirshfeld_charge_e": -0.08}], "angles_degrees": {"C–B–C": [122], "C–B–O": [117, 121]}, "zero_point_energy_eV": 2.525, "atoms_Å": "B 0.000 0.000 0.000; C 0.697 -0.935 -1.060; H 0.013 -1.706 -1.428; H 1.525 -1.470 -0.580; H 1.102 -0.383 -1.910; C -0.894 -0.582 1.169; H -1.158 0.145 1.943; H -1.828 -0.971 0.748; H -0.405 -1.434 1.653; O 0.198 1.349 -0.134; H -0.234 1.861 0.556"}}, {"species": "BMe2(OH)⁺", "spin": "doublet", "⟨S²⟩_in_ωB97M-V": 0.75, "starts_relaxed": {"by the learned potential": 22, "by DFT": 2}, "in_ωB97X-D3(BJ)": {"parts": [{"part": "B", "count": 1, "Hirshfeld_charge_e": 0.35, "Hirshfeld_spin": 0.18}, {"part": "Me", "count": 1, "distances_Å": {"B–C": 1.672}, "Hirshfeld_charge_e": 0.3, "Hirshfeld_spin": 0.42}, {"part": "Me", "count": 1, "distances_Å": {"B–C": 1.632}, "Hirshfeld_charge_e": 0.25, "Hirshfeld_spin": 0.33}, {"part": "OH", "count": 1, "distances_Å": {"B–O": 1.293}, "Hirshfeld_charge_e": 0.1, "Hirshfeld_spin": 0.07}], "angles_degrees": {"C–B–C": [104], "C–B–O": [122, 133]}, "zero_point_energy_eV": 2.408, "atoms_Å": "B 0.000 0.000 0.000; C 0.708 -1.162 -0.972; H 0.236 -2.136 -1.003; H 1.717 -1.191 -0.551; H 0.621 -0.608 -1.917; C -0.952 -0.848 1.019; H -0.828 -0.268 1.943; H -1.949 -0.744 0.579; H -0.697 -1.891 1.171; O 0.237 1.263 -0.143; H -0.105 1.984 0.402"}}], "run_times": ["ωB97X-D3(BJ) relaxations of a neutral species, with its vibrations, and its single points in four functionals and with spin–orbit coupling, and its ions at that structure, its Hartree–Fock orbitals and its dipole in small fields, in PySCF, 5 runs (2 to 11 atoms): 21 to 706 s each on 4 vCPUs (AMD EPYC).", "CCSD(T) in a quadruple-zeta basis, in PySCF, 2 runs (11 atoms): 226 to 228 s each on 8 vCPUs (AMD EPYC).", "search over the ions' shapes, conformers and spins, with the learned potential OrbMol-v2, 4 runs (4 to 11 atoms): 24 to 52 s each on 4 vCPUs (AMD EPYC, Intel Xeon).", "ωB97X-D3(BJ) relaxations of a cation, with its vibrations, and its single points in four functionals and with spin–orbit coupling, in PySCF, 5 runs (2 to 11 atoms): 16 to 445 s each on 4 vCPUs (AMD EPYC, Intel Xeon).", "ωB97X-D3(BJ) relaxations of an anion, in PySCF (11 atoms): 221 s on 4 vCPUs (AMD EPYC).", "CCSD(T) in a quadruple-zeta basis, in PySCF, 12 runs (2 to 9 atoms): 8 to 128 s each on 4 vCPUs (AMD EPYC, Intel Xeon).", "ωB97X-D3(BJ) relaxations of an anion, with its vibrations, and its single points in four functionals and with spin–orbit coupling, in PySCF, 4 runs (2 to 9 atoms): 16 to 258 s each on 4 vCPUs (AMD EPYC, Intel Xeon)."]}